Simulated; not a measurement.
{"formula": "C9H16O5Si2", "space_group": "C2/c", "property": "band gap under pressure", "method": {"name": "r²SCAN+rVV10, from cells of slightly less and more volume with the shape and atoms relaxed, at 0 K", "program": "dft", "known_error": "In our tests of r²SCAN on nine mostly stiff crystals without moments, the gap's dE/d ln V was on average 1.0 eV from the measured one and its dE/dP 7 meV per GPa, though a soft crystal's error per GPa can be many times that."}, "notes": ["Its molecules, chains or layers are only weakly bound to one another, so the modulus, and any slope per GPa, is rough.", "The remaining notes are on the crystal's structure and ground state.", "In a crystal of molecules, the gap in r²SCAN+rVV10 was typically 35 to 45% narrower than by G₀W₀ in our tests."], "values": {"gap_slope_with_pressure_meV_per_GPa": 191, "gap_slope_with_log_volume_eV": -2.32, "least_direct_gap_slope_with_log_volume_eV": -1.86, "hydrostatic_bulk_modulus_GPa": 12.2}, "structure": {"cell": {"a": 9.901, "b": 7.649, "c": 14.864, "beta": 103.91}, "sites": [["H", "8f", 0.0666, 0.0759, 0.4441], ["H", "8f", 0.0463, 0.4474, 0.4355], ["H", "8f", 0.0729, 0.3129, 0.222], ["H", "8f", 0.1059, 0.0908, 0.1221], ["H", "8f", 0.1892, 0.429, 0.9984], ["H", "8f", 0.2064, 0.4382, 0.4036], ["H", "8f", 0.2337, 0.0174, 0.2476], ["H", "8f", 0.267, 0.092, 0.3634], ["Si", "8f", 0.0799, 0.2876, 0.852], ["C", "4e", 0, 0.2374, 0.25], ["C", "8f", 0.0065, 0.0264, 0.1182], ["C", "8f", 0.0495, 0.0688, 0.2983], ["C", "8f", 0.1363, 0.4748, 0.9293], ["C", "8f", 0.1983, 0.0094, 0.3116], ["O", "4e", 0, 0.6399, 0.25], ["O", "8f", 0.0252, 0.1585, 0.6081], ["O", "8f", 0.2153, 0.168, 0.845]], "relaxed_in": "r²SCAN+rVV10", "starting_structure": "a measured one from the Crystallography Open Database"}, "ground_state": {"method": "r²SCAN+rVV10", "program": "dft", "energy_above_hull_meV_per_atom": 229, "band_gap_eV": 6.35, "magnetic_order": "none"}, "notes_on_the_results": {"notes": ["With 2% less and more volume (steps of 0.02 in ln V), and the shape and atoms relaxed, the pressure changes by +0.26 and −0.22 GPa, which is a bulk modulus of 12.2 GPa. Each 1% of volume changes a by 0.30%, b by 0.35% and c by 0.39%, and the angles too.", "The r²SCAN+rVV10 gap changes by +47 meV when squeezed and by −45 meV when stretched, so dE/d ln V is −2.32 eV and dE/dP is 190.6 meV per GPa.", "The least direct gap changes by +37 meV when squeezed and by −37 meV when stretched, so its dE/d ln V is −1.86 eV and its dE/dP is 152.4 meV per GPa.", "The remaining notes are on the crystal's structure and ground state.", "Its volume ends 9% smaller than in the measured structure from which it began. The calculation leaves out thermal and zero-point expansion."]}, "run_times": {"this_property": ["r²SCAN+rVV10 relaxation in a fixed cell, 9 runs (64 atoms, 75 k-points): from 29 s (1 step) to 2.2 min (10 steps) on 16 vCPUs (Intel Xeon), summing to 9.2 min.", "r²SCAN+rVV10 single point with band energies, 3 runs (64 atoms, 24 k-points): from 17 s (bands at 40 k-points) to 31 s (bands at 46 k-points) on 16 vCPUs (Intel Xeon), summing to 69 s.", "Together these used 2.8 vCPU-hours."]}}